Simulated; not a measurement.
{"formula": "Cu2SO4", "space_group": "Fddd", "property": "band gap", "method": {"name": "HSE06, without phonons or spin–orbit coupling, but for the values that name the coupling", "program": "dft", "known_error": "In our tests on 80 compounds of Cu or Ag, HSE06 missed the measured gap by 0.35 eV on average, and was usually too narrow."}, "notes": ["HSE06's band edges were sought on its k-mesh, at points where the ground state's bands lie at or near their edges, and where its own levels pointed to a narrower gap. So a place that symmetry doesn't fix is usually taken from those bands, and is only rough.", "Coordinates of k are in the reciprocal axes of the conventional cell.", "The remaining notes are on the crystal's structure and ground state.", "r²SCAN binds monovalent Cu in oxides too weakly against divalent Cu and the metal, by about 0.1 eV for each Cu atom in our test against measurement. So it makes Cu₂O unstable against CuO and Cu, though the real one is stable."], "values": {"band_gap_eV": 3.0, "gap_type": "indirect", "valence_top_at": "near k = (0.18, 1, 1)", "conduction_bottom_at": "Γ", "least_direct_gap_eV": 3.04, "least_direct_gap_at": "Γ", "band_gap_with_spin_orbit_eV": 2.99}, "structure": {"origin_choice": 2, "cell": {"a": 4.298, "b": 10.917, "c": 14.481}, "sites": [["Cu", "16g", 0.125, 0.125, 0.4303], ["S", "8a", 0.125, 0.125, 0.125], ["O", "32h", 0.0709, 0.2971, 0.4355]], "relaxed_in": "r²SCAN+rVV10", "starting_structure": "a calculated one from the Materials Project"}, "ground_state": {"method": "r²SCAN+rVV10", "program": "dft", "energy_above_hull_meV_per_atom": 86, "band_gap_eV": 1.56, "magnetic_order": "none"}, "notes_on_the_results": {"notes": ["The gap with spin–orbit coupling is HSE06's, less the 0.01 eV that the coupling takes from the gap in r²SCAN on this structure."]}, "run_times": {"this_property": ["HSE06 single point with band energies (14 atoms, 81 k-points, bands at 3 k-points): 41 s on 16 vCPUs (AMD EPYC).", "r²SCAN single point, 2 runs (14 atoms): 5 s (81 k-points) and 10 s (240 k-points) on 4 vCPUs (AMD EPYC).", "r²SCAN single point with band energies (14 atoms, 81 k-points, bands at 95 k-points): 11 s on 16 vCPUs (AMD EPYC).", "r²SCAN single point with band energies, 2 runs (14 atoms, 81 k-points): 5 s (bands at 21 k-points) and 5 s (bands at 7 k-points) on 4 vCPUs (AMD EPYC).", "r²SCAN+SOC single point with band energies (14 atoms, 81 k-points, with a search for the band edges): 2.2 min on 16 vCPUs (Intel Xeon).", "Together these used 51 vCPU-minutes.", "Of these, the runs added for a study of the band edges with spin–orbit coupling used 40 vCPU-minutes."]}}